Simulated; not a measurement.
{"formula": "Sc3Mg4Pd4", "space_group": "Immm", "property": "plasma frequency and Fermi velocity", "method": {"name": "r²SCAN", "program": "The DFT code and BoltzTraP2 26.3.1", "known_error": "In our tests on 28 metals, its plasma frequencies missed the measured ones by 13% in the median and were mostly too high, most of all in the magnets Fe and FeSn, at 1.7 and 2.6 times the measured."}, "notes": ["BoltzTraP2 interpolated the bands from 2865 irreducible k-points. The sums over the Fermi surface are at 300 K, without spin–orbit coupling. The plasma frequency is Drude's, unscreened. All electrons are taken to have one mean free path λ, which isn't calculated. Correlations that make electrons heavier are left out."], "values": {"plasma_frequency_eV": 4.03, "rms_fermi_velocity_1e5_m_per_s": 4.71, "resistivity_times_mean_free_path_1e-16_ohm_m2": 15.5, "lowest_plasma_frequency_eV": 3.9, "highest_plasma_frequency_eV": 4.26, "resistivity_times_mean_free_path_along_best_axis_1e-16_ohm_m2": 13.7, "resistivity_times_mean_free_path_along_worst_axis_1e-16_ohm_m2": 17.2}, "structure": {"cell": {"a": 3.293, "b": 8.056, "c": 15.82}, "sites": [["Sc", "2a", 0, 0, 0], ["Sc", "4j", 0.5, 0, 0.4003], ["Mg", "8l", 0, 0.3139, 0.3333], ["Pd", "4h", 0, 0.2062, 0.5], ["Pd", "4i", 0, 0, 0.2619]], "relaxed_in": "r²SCAN", "starting_structure": "a calculated one from the Alexandria database"}, "ground_state": {"method": "r²SCAN", "program": "dft", "energy_above_hull_meV_per_atom": 59, "magnetic_order": "none"}, "notes_on_the_results": {"notes": ["The plasma frequency is 4.26 eV along a, 3.92 along c and 3.90 along b, with a root mean square of 4.03. On their own k-mesh, these sums have 0.53 states per eV and atom at the Fermi level.", "The resistivity times λ is 13.7 × 10⁻¹⁶ Ω m² along a, 15.9 along b and 17.2 along c, with a harmonic mean of 15.5."]}, "run_times": {"this_property": ["r²SCAN single point with band energies, 11 runs (11 atoms, 225 k-points): from 10 s (bands at 66 k-points) to 41 s (bands at 320 k-points) on 16 vCPUs, summing to 4.1 min.", "BoltzTraP2, band interpolation and Boltzmann transport, 5 runs (11 atoms, 8 bands): from 5 s (66 irreducible k-points) to 47 s (2,865 irreducible k-points) on 4 vCPUs (Intel Xeon), summing to 74 s.", "Together these used 70 vCPU-minutes."]}}